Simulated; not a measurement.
{"formula": "TlAsSe2", "space_group": "P2_1/c", "property": "the band gap in the modified Becke–Johnson potential, a semilocal stand-in for a hybrid", "method": {"name": "the mBJ potential, starting from the crystal as relaxed in r²SCAN+rVV10", "program": "VASP 6.6.1", "run_in": "mBJ", "in_general": "Tran and Blaha's potential (2009) is made for gaps. It is self-consistent on the ground state's structure and magnetic order, without spin–orbit coupling. In our tests against measured gaps, it erred by 0.2 eV without bias for 29 common s–p semiconductors, where r²SCAN was 0.55 too low. mBJ averaged 0.7 too low for wide-gap insulators, 0.4 for empty d shells and 1.3 for copper(I). Open d shells can be far off. VASP gives the potential and its levels, and our own scripts find the band edges.", "caveats": ["The authors of mBJ fitted its two parameters to the measured band gaps of 23 solids, and this crystal may have been among them."]}, "values": {"band_gap_in_mBJ_in_eV": 1.26, "excess_of_the_least_direct_gap_over_the_band_gap_in_mBJ_in_eV": 0}, "structure": {"cell": {"a": 6.258, "b": 23.682, "c": 12.416, "beta": 107.32}, "sites": [["Tl", "4e", 0.0546, 0.1796, 0.2783], ["Tl", "4e", 0.1395, 0.5655, 0.6044], ["Tl", "4e", 0.1523, 0.0771, 0.6179], ["Tl", "4e", 0.3253, 0.172, 0.9959], ["As", "4e", 0.2198, 0.708, 0.0045], ["As", "4e", 0.3701, 0.6871, 0.7456], ["As", "4e", 0.4038, 0.5538, 0.3561], ["As", "4e", 0.4217, 0.0559, 0.3955], ["Se", "4e", -0.0013, 0.6866, 0.7598], ["Se", "4e", 0.1511, 0.6946, 0.478], ["Se", "4e", 0.2209, 0.0631, 0.1636], ["Se", "4e", 0.2255, 0.5638, 0.1488], ["Se", "4e", 0.3423, 0.044, 0.8705], ["Se", "4e", 0.3464, 0.5432, 0.8877], ["Se", "4e", 0.4344, 0.1929, 0.5485], ["Se", "4e", 0.4402, 0.7145, 0.2153]], "relaxed_in": "r²SCAN+rVV10", "starting_structure": "a measured one from the Crystallography Open Database"}, "notes_on_the_results": {"notes": ["Band gap in mBJ, by VASP, on the structure that r²SCAN+rVV10 gave: 1.26 eV, direct, at a point near k = (0.5, 0.23, 0). Here k is in the reciprocal axes of the conventional cell.", "The potential's strength c, which follows from the cell's mean of |∇ρ|/ρ, is 1.24. Becke and Johnson's own potential has c = 1.", "Band gap in r²SCAN+rVV10 itself, by our DFT code in the ground state: 1.16 eV, direct, at a point near k = (0.5, 0.23, 0)."]}, "run_times": {"this_calculation": ["VASP, mBJ ground state and band-edge search (64 atoms, 8 k-points): 73 min on 60 vCPUs (Intel Xeon)."]}}